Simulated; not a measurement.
{"formula": "K4U3TiO12", "space_group": "I4/mmm", "property": "effective masses", "method": {"name": "r²SCAN+U without spin–orbit coupling or phonons, as the bare bands' conductivity masses, averaged over each edge's carriers at 300 K", "program": "The DFT code and BoltzTraP2 26.3.1"}, "notes": ["The distance to the next band is the least at one k-point, among the states within 0.1 eV of the edge.", "The moments are held in their order, which a real crystal may have lost at 300 K. Another order, even of nearly the same energy, can halve or double a heavy mass.", "Values are capped at 50 mₑ. A heavier mass is only rough, and the interpolation's noise can make it far too light.", "The calculated cell is nearly 4 copies of a smaller one. That folds the bands, so the next band can be the same one, brought from another wavevector.", "These masses can depend strongly on the U, and with the same U two codes differed by a quarter in one of our tests. Real carriers in such a crystal may hop as small polarons, which are left out.", "In reality an actinide's 5f bands are much changed by spin–orbit coupling and by correlation, which are left out, so the figures for any edge that is made of them are only a rough guide.", "The remaining notes are on the crystal's structure and ground state.", "The ground state's moments on uranium are the spins alone, without the orbital moments that spin–orbit coupling brings. The real moments on uranium, and their order, may be quite different, or they may vanish.", "In our tests on UO₂, CeO₂ and CeF₃, the gap in r²SCAN+U was about 1 to 3 eV too narrow (against the measured gaps in Chen and Kaltsoyannis, J. Phys. Chem. C 126, 11426, 2022; Lukens et al., Chemical Science, 2023; and Itoh et al., Journal of Luminescence, 2009).", "With spin–orbit coupling a gap in r²SCAN+U is usually too narrow, so it needn't be nearer the real one than the gap without.", "r²SCAN+U can choose the wrong magnetic order, or give one to a crystal that really has none.", "With a U, an order of the d orbitals can distort a crystal far more than it really does."], "caution": "Some of these results are doubtful; see the notes after them.", "structure": {"cell": {"a": 8.395, "c": 8.409}, "sites": [["K", "8f", 0.25, 0.25, 0.25], ["U", "2a", 0, 0, 0], ["U", "4c", 0, 0.5, 0], ["Ti", "2b", 0, 0, 0.5], ["O", "4d", 0, 0.5, 0.25], ["O", "4e", 0, 0, 0.2483], ["O", "8i", 0.2456, 0, 0], ["O", "8j", 0.2603, 0.5, 0]], "relaxed_in": "r²SCAN+U (U = 1 eV on uranium and 1.4 eV on Ti)", "starting_structure": "a calculated one from the Alexandria database"}, "values": {"electron_mass_mₑ": "over 50", "electron_density_of_states_mass_mₑ": 24, "effective_density_of_conduction_states_at_300_K_per_cm3": 3e+21, "distance_to_the_next_conduction_band_of_its_spin_eV": 0.41, "hole_mass_mₑ": "over 50", "hole_density_of_states_mass_mₑ": 25, "effective_density_of_valence_states_at_300_K_per_cm3": 3.2e+21, "distance_to_the_next_valence_band_of_its_spin_eV": 0.83}, "ground_state": {"method": "r²SCAN+U", "program": "dft", "energy_above_hull_meV_per_atom": 52, "magnetic_order": "antiferromagnetic"}, "notes_on_the_results": {"notes": ["Electrons: 180 mₑ in all directions. Their density-of-states mass, with all bands and valleys, is 24.1 mₑ. At the edge's own wavevector, the next band of its spin lies 0.55 eV higher. Among the states within 0.1 eV of the edge, that vertical distance falls to about 0.41 eV.", "Holes: 210 mₑ in all directions. Their density-of-states mass, with all bands and valleys, is 25.4 mₑ. At the edge's own wavevector, the next band of its spin lies 0.92 eV lower. Among the states within 0.1 eV of the edge, that vertical distance falls to about 0.83 eV.", "The gap of these bands, 1.36 eV, is well under HSE06's, 2.78, so their edges may be other states than the real ones, or have other shapes.", "The remaining notes are on the crystal's structure and ground state.", "The crystal's relaxation began in space group Im-3m with 20 atoms in the primitive cell, and didn't keep that symmetry."], "on_the_method": {"known_error": "We have no test on magnets or on bands as narrow as its electrons' and holes', whose masses depend strongly on the functional and the U, and whose real carriers often hop as small polarons."}}, "run_times": {"this_property": ["r²SCAN+U single point with band energies, 4 runs (20 atoms, 5×5×5 k-mesh, spin-polarised): from 53 s (bands at 38 k-points) to 1.9 min (bands at 320 k-points) on 16 vCPUs (Intel Xeon), summing to 5.4 min.", "BoltzTraP2, band interpolation and Boltzmann transport (20 atoms, 8 bands, 38 irreducible k-points): 6 s on 4 vCPUs (AMD EPYC).", "Together these used 87 vCPU-minutes."]}}